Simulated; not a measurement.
{"formula": "Ca3Al2Ge3", "space_group": "Cmcm", "property": "relaxed structure and formation energy", "method": {"name": "r²SCAN", "program": "dft", "known_error": "On alloys and other crystals with few anions or none in our tests, it missed measured formation enthalpies by 0.05 eV per atom and volumes by 1.5% on average. Its competing phases and elements may have used any of our builds. Put on one zero, their energies agreed within 0.13 meV per atom in nine of ten, but about one magnetic run in fifty ended in another state."}, "notes": ["A learned potential took the relaxation's first steps, and DFT finished it. No distortion of lower symmetry was looked for, except any that an order of spins or orbitals brings, so the crystal may be unstable against one.", "The hull is built from a list of measured and predicted phases of these elements, in the same method. Most of those were relaxed by a learned potential and then loosely by DFT, which in a few left the potential's cell as it was.", "A label such as Ca1 counts that element's sites, in the structure's order.", "The formation energy is relative to fcc Ca, fcc Al and diamond Ge."], "caution": "Some of these results are doubtful; see the notes after them.", "structure": {"cell": {"a": 4.258, "b": 11.853, "c": 14.44}, "sites": [["Ca", "4c", 0, 0.1639, 0.25], ["Ca", "8f", 0, 0.4351, 0.1113], ["Al", "8f", 0, 0.261, 0.5906], ["Ge", "4c", 0, 0.8492, 0.25], ["Ge", "8f", 0, 0.127, 0.0507]], "relaxed_in": "r²SCAN", "before_relaxation": {"source": "a calculated one from the Alexandria database", "space_group": "Cmcm", "cell": {"a": 4.337, "b": 11.613, "c": 14.559}, "sites": [["Ca", "4c", 0, 0.1577, 0.25], ["Ca", "8f", 0, 0.4341, 0.1123], ["Al", "8f", 0, 0.2638, 0.5928], ["Ge", "4c", 0, 0.8525, 0.25], ["Ge", "8f", 0, 0.1246, 0.0481]]}}, "values": {"formation_energy_eV_per_atom": -0.575, "energy_above_hull_meV_per_atom": 53, "cohesive_energy_eV_per_atom": 3.71, "band_gap_eV": 0.0, "states_at_fermi_level_per_eV_per_atom": 0.05, "unenhanced_sommerfeld_coefficient_mJ_per_K2_per_mol_of_atoms": 0.13, "density_g_per_cm3": 3.57, "volume_Å3_per_atom": 22.78, "magnetic_order": "none", "dimensions_of_bonding": 3, "is_polar": false, "nearest_neighbours_Å": {"Al–Ge": 2.57, "Ca–Ge": 2.91}, "neighbours": {"Ca1": "5 Ge (2 at 2.91, 2 at 3.06 and 1 at 3.73 Å), 4 Al at 3.26 Å and 6 Ca (2 at 3.79 and 4 at 3.99 Å)", "Ca2": "6 Ge (2 at 3.10, 2 at 3.24 and 2 at 3.25 Å), 4 Al (2 at 3.17, 1 at 3.57 and 1 at 3.61 Å) and 5 Ca at 3.56 to 4.00 Å [1 more Ge at 3.76 Å]", "Al": "4 Ge (2 at 2.57, 1 at 2.59 and 1 at 2.65 Å), 6 Ca at 3.17 to 3.61 Å and 2 Al at 3.38 Å", "Ge1": "2 Al at 2.65 Å (121° apart) and 7 Ca (2 at 3.06, 4 at 3.10 and 1 at 3.73 Å)", "Ge2": "3 Al (2 at 2.57 and 1 at 2.59 Å) and 5 Ca (1 at 2.91, 2 at 3.24 and 2 at 3.25 Å) [1 more Ca at 3.76 Å]"}, "shortest_distances_of_other_pairs_Å": {"Ge–Ge": 3.35}, "lowest_mixture_of_other_formulas": [{"formula": "Ca10Al6Ge9", "space_group": "R-3m", "share_of_atoms": 0.781, "formation_energy_eV_per_atom": -0.635, "structure_is_from": "the Materials Project"}, {"formula": "CaAl2Ge2", "space_group": "P-3m1", "share_of_atoms": 0.156, "formation_energy_eV_per_atom": -0.481, "structure_is_from": "the Materials Project"}, {"formula": "CaGe", "space_group": "Cmcm", "share_of_atoms": 0.062, "formation_energy_eV_per_atom": -0.757, "structure_is_from": "the Materials Project"}], "energy_above_that_mixture_meV_per_atom": 43}, "notes_on_the_results": {"notes": ["The states at the Fermi level are averaged over about 0.1 eV. Its bands overlap so little that this average may be what gives it most of them, so they and the Sommerfeld coefficient are only rough.", "The crystal lies 53 meV per atom above another structure of this formula, one from the Materials Project in space group Pnma. That structure has a formation energy of −0.628 eV per atom and 22.8 Å³ per atom, and is listed with 32 atoms in its primitive cell. On its own mesh of k-points, that structure's gap is zero in r²SCAN. The Materials Project or the COD lists a sample in that space group.", "No moments survive from a start with parallel spins.", "It has no gap, as the valence and conduction bands overlap, by at least 0.04 eV.", "Its bands, in r²SCAN, touch or overlap only slightly, and that functional can close a real gap."]}, "run_times": {"relaxation_and_ground_state": ["The learned potential PET-MAD, first guess at the structure, which DFT may not use (16 atoms): 15 s on 4 vCPUs (AMD EPYC).", "r²SCAN single point, 2 runs (16 atoms): 17 s (96 k-points, light settings) and 38 s (24 k-points, spin-polarised) on 4 vCPUs (Intel Xeon).", "r²SCAN single point, 2 runs (16 atoms): 16 s (96 k-points, spin-polarised, light settings) and 20 s (288 k-points) on 16 vCPUs (Intel Xeon).", "r²SCAN relaxation (16 atoms, 180 k-points, 8 steps): 44 s on 16 vCPUs (Intel Xeon).", "r²SCAN single point with band energies, 4 runs (16 atoms, 180 k-points): from 14 s (bands at 29 k-points) to 66 s (bands at 382 k-points) on 16 vCPUs (Intel Xeon), summing to 2.1 min.", "Together these used 60 vCPU-minutes."]}}